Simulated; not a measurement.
{"formula": "CdCr2S4", "space_group": "Fd-3m", "property": "effective masses", "method": {"name": "r²SCAN without spin–orbit coupling or phonons, as the bare bands' conductivity masses, averaged over each edge's carriers at 300 K", "program": "The DFT code and BoltzTraP2 26.3.1", "known_error": "We have no test on magnets or on bands as narrow as its holes', whose masses depend strongly on the functional, and whose real carriers often hop as small polarons."}, "notes": ["The distance to the next band is the least at one k-point, among the states within 0.1 eV of the edge.", "A density-of-states mass is that of one band with both spins which would hold as many carriers.", "The moments are held in their order, which a real crystal may have lost at 300 K. Another order, even of nearly the same energy, can halve or double a heavy mass.", "Coordinates of k are in the reciprocal axes of the conventional cell.", "The remaining notes are on the crystal's structure and ground state.", "r²SCAN can choose the wrong magnetic order, or give one to a crystal that really has none."], "caution": "Some of these results are doubtful; see the notes after them.", "structure": {"origin_choice": 2, "cell": {"a": 10.284}, "sites": [["Cd", "8a", 0.125, 0.125, 0.125], ["Cr", "16d", 0.5, 0.5, 0.5], ["S", "32e", 0.2652, 0.2652, 0.2652]], "relaxed_in": "r²SCAN", "starting_structure": "a measured one from the Crystallography Open Database"}, "values": {"electron_mass_mₑ": 0.34, "electron_density_of_states_mass_mₑ": 0.2, "effective_density_of_conduction_states_at_300_K_per_cm3": 2.2e+18, "conduction_bottom_at": "Γ", "distance_to_the_next_conduction_band_of_its_spin_eV": 0.46, "distance_to_the_conduction_bottom_of_the_other_spin_eV": 0.26, "hole_mass_mₑ": 3.3, "hole_density_of_states_mass_mₑ": 9.3, "effective_density_of_valence_states_at_300_K_per_cm3": 7.1e+20, "valence_top_at": "near k = (0.33, 0.33, 0)", "distance_to_the_next_valence_band_of_its_spin_eV": 0.0, "distance_to_the_valence_top_of_the_other_spin_eV": 0.12}, "ground_state": {"method": "r²SCAN", "program": "dft", "energy_above_hull_meV_per_atom": 0, "magnetic_order": "ferromagnetic"}, "notes_on_the_results": {"notes": ["HSE06 puts the valence top at Γ, so the holes' masses may differ from these.", "The remaining notes are on the crystal's structure and ground state.", "The gap depends on the magnetic order: on the k-points of the final runs in r²SCAN, an order with opposed spins at +12.9 meV per Cr has a gap about 0.5 eV wider than the given order's.", "Without a U, the gap in r²SCAN of a compound with moments on an open d shell can be several times too narrow."]}, "run_times": {"this_property": ["r²SCAN single point with band energies, 6 runs (14 atoms, 6×6×6 k-mesh, spin-polarised): from 9 s (bands at 14 k-points) to 34 s (bands at 320 k-points) on 16 vCPUs (AMD EPYC), summing to 2.2 min.", "r²SCAN single point with band energies (14 atoms, 6×6×6 k-mesh, bands at 1 k-point, spin-polarised): 18 s on 4 vCPUs (AMD EPYC).", "BoltzTraP2, band interpolation and Boltzmann transport (14 atoms, 14 bands, 331 irreducible k-points): 12 s on 4 vCPUs (AMD EPYC).", "Together these used 38 vCPU-minutes."]}}